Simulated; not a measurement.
{"formula": "YAg2In", "space_group": "Fm-3m", "property": "plasma frequency and Fermi velocity", "method": {"name": "r²SCAN", "program": "The DFT code and BoltzTraP2 26.3.1", "known_error": "In our tests on 28 metals, its plasma frequencies missed the measured ones by 13% in the median and were mostly too high, most of all in the magnets Fe and FeSn, at 1.7 and 2.6 times the measured."}, "notes": ["BoltzTraP2 interpolated the bands from 220 irreducible k-points. The sums over the Fermi surface are at 300 K, without spin–orbit coupling. The plasma frequency is Drude's, unscreened. All electrons are taken to have one mean free path λ, which isn't calculated. Correlations that make electrons heavier are left out."], "values": {"plasma_frequency_eV": 4.96, "rms_fermi_velocity_1e5_m_per_s": 7.57, "resistivity_times_mean_free_path_1e-16_ohm_m2": 16.2}, "structure": {"cell": {"a": 6.952}, "sites": [["Y", "4a", 0, 0, 0], ["Ag", "8c", 0.25, 0.25, 0.25], ["In", "4b", 0.5, 0.5, 0.5]], "relaxed_in": "r²SCAN", "starting_structure": "a measured one from the Crystallography Open Database"}, "ground_state": {"method": "r²SCAN", "program": "dft", "energy_above_hull_meV_per_atom": 0, "magnetic_order": "none"}, "run_times": {"this_property": ["r²SCAN single point with band energies, 5 runs (4 atoms, 8×8×8 k-mesh): from 3 s (bands at 45 k-points) to 10 s (bands at 320 k-points) on 4 vCPUs, summing to 33 s.", "BoltzTraP2, band interpolation and Boltzmann transport, 3 runs (4 atoms, 4 bands): from 9 s (45 irreducible k-points) to 11 s (104 irreducible k-points) on 4 vCPUs (Intel Xeon), summing to 29 s.", "Together these used 4.1 vCPU-minutes."]}}